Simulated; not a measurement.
{"formula": "AgInTe2", "space_group": "P-4m2", "property": "effective masses", "method": {"name": "r²SCAN+rVV10 without spin–orbit coupling or phonons, as the bare bands' conductivity masses, averaged over each edge's carriers at 300 K", "program": "The DFT code and BoltzTraP2 26.3.1"}, "notes": ["A carrier's mass is the harmonic mean over directions.", "The distance to the next band is the least at one k-point, among the states within 0.1 eV of the edge.", "A density-of-states mass gives the effective density of states at 300 K, and can lie under the conductivity mass where a band isn't parabolic.", "Spin–orbit coupling on its heavy atoms can change the masses markedly.", "Spin–orbit coupling splits a degenerate valence top, and can make the holes' density-of-states mass lighter.", "The remaining notes are on the crystal's structure and ground state.", "The ground state's two gaps alone don't show whether spin–orbit coupling has inverted the bands.", "r²SCAN+rVV10 puts Cu's and Ag's filled d levels too high, so such a compound's gap is typically 0.6 to 1.1 eV too narrow, and can close.", "With spin–orbit coupling a gap in r²SCAN+rVV10 is usually too narrow, unless the bands are inverted, so it needn't be nearer the real one than the gap without."], "caution": "Some of these results are doubtful; see the notes after them.", "structure": {"cell": {"a": 4.518, "c": 6.544}, "sites": [["Ag", "1a", 0, 0, 0], ["In", "1c", 0.5, 0.5, 0.5], ["Te", "2g", 0, 0.5, 0.2431]], "relaxed_in": "r²SCAN+rVV10", "starting_structure": "a calculated one from the Alexandria database"}, "values": {"electron_mass_mₑ": 0.06, "electron_masses_by_direction_mₑ": {"in the ab plane": 0.056, "along c": 0.069}, "electron_density_of_states_mass_mₑ": 0.051, "effective_density_of_conduction_states_at_300_K_per_cm3": 2.9e+17, "conduction_bottom_at": "Γ", "distance_to_the_next_conduction_band_eV": 1.66, "hole_mass_mₑ": 0.44, "hole_masses_by_direction_mₑ": {"in the ab plane": 0.41, "along c": 0.52}, "hole_density_of_states_mass_mₑ": 1.0, "effective_density_of_valence_states_at_300_K_per_cm3": 2.5e+19, "valence_top_at": "Γ", "distance_to_the_next_valence_band_eV": 0.0}, "ground_state": {"method": "r²SCAN+rVV10", "program": "dft", "energy_above_hull_meV_per_atom": 10, "magnetic_order": "none"}, "notes_on_the_results": {"notes": ["Two bands meet at the valence top.", "The gap of these bands, 0.26 eV, is well under HSE06's with spin–orbit coupling, 0.45, so a light band's mass is probably too light.", "The remaining notes are on the crystal's structure and ground state.", "The crystal lies 10 meV per atom above another structure of this formula, a measured one (COD 1509412) in space group I-42d."], "on_the_method": {"known_error": "These bands' gap is far from HSE06's, which our tests don't cover, and a light band's mass can then be off by a factor of two or more."}}, "run_times": {"this_property": ["r²SCAN+rVV10 single point with band energies, 4 runs (4 atoms, 245 k-points): from 12 s (bands at 50 k-points) to 18 s (bands at 249 k-points) on 4 vCPUs, summing to 62 s.", "r²SCAN+rVV10 single point with band energies, 2 runs (4 atoms, 245 k-points, bands at 320 k-points): 8 s each on 16 vCPUs (Intel Xeon).", "BoltzTraP2, band interpolation and Boltzmann transport (4 atoms, 4 bands, 673 irreducible k-points): 23 s on 4 vCPUs (AMD EPYC).", "Together these used 9.9 vCPU-minutes."]}}